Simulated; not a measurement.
{"formula": "Pd2Sn", "space_group": "Pnma", "property": "vacancy", "of": {"defect": "Sn vacancy", "charge": 0}, "method": {"name": "r²SCAN supercell, relaxed in a fixed cell", "program": "dft", "known_error": "In 25 pure metals the vacancy's energy was 0.3 eV from the measured one on average and up to 1.1 eV off; no alloy or metallic compound was checked, and of magnetic compounds only two oxides, whose O vacancies were 0.3 and 0.9 eV too high."}, "notes": ["It is in a supercell of 48 atoms that repeats every 10.0 Å.", "In the compound the chemical potential of Sn is at most its element's, and wherever it is lower, the vacancy costs less by as much.", "The values leave out spin–orbit coupling."], "structure": {"cell": {"a": 5.701, "b": 4.335, "c": 8.16}, "sites": [["Pd", "4c", 0.0479, 0.25, 0.2079], ["Pd", "4c", 0.1718, 0.25, 0.5603], ["Sn", "4c", 0.205, 0.25, 0.8881]], "relaxed_in": "r²SCAN", "starting_structure": "a calculated one from the Materials Project"}, "values": {"formation_energy_with_its_atom_put_in_its_element_eV": 1.85, "the_same_with_no_atom_moved_eV": 2.22, "element_as": "grey Sn (space group Fd-3m)", "change_of_net_moment_muB": 0.0}, "ground_state": {"method": "r²SCAN", "program": "dft", "energy_above_hull_meV_per_atom": 0, "magnetic_order": "none"}, "notes_on_the_results": {"notes": ["Relaxing moves the nearest atoms: 10 Pd by between 0.67 Å inwards and 0.04 Å outwards. The only distance that shortens by 0.4 Å or more, to under 3.6 Å, is Pd–Pd, from 4.21 to 3.47 Å.", "A learned potential (PET-OMat) gave DFT its first guess, and found no other low minimum by pushing the atoms around this vacancy. From the undistorted crystal, DFT reached the same energy."]}, "run_times": {"this_property": ["The learned potential PET-OMat, relaxations of a supercell with a vacancy (47 atoms, 1 defect position): 32 s on 16 vCPUs (AMD EPYC).", "r²SCAN relaxation in a fixed cell, 3 runs (3×3×3 k-mesh): from 56 s (48 atoms, 4 steps) to 66 s (47 atoms, 6 steps) on 16 vCPUs (AMD EPYC), summing to 3.0 min.", "r²SCAN single point, 7 runs: from 19 s (12 atoms, 768 k-points) to 3.4 min (47 atoms, 192 k-points) on 16 vCPUs (AMD EPYC), summing to 9.2 min.", "r²SCAN single point (12 atoms, 108 k-points): 13 s on 4 vCPUs (AMD EPYC).", "Together these used 3.4 vCPU-hours.", "Its runs, timed or not, include those on the perfect crystal, but not any shared ones behind its element's energy."]}}